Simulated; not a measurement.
{"formula": "Li3LaY2Se6", "space_group": "C2/m", "property": "lattice thermal conductivity", "of": {"temperature_K": 600}, "method": {"name": "the phonons' Boltzmann equation with three-phonon, four-phonon and isotope scattering, and wave-like tunnelling between branches, on forces from r²SCAN", "program": "The DFT code, phono3py 4.13 and FourPhonon 1.3, with our own scripts for the force constants", "known_error": "In our tests near 300 K, some in PBEsol, crystals that were too anharmonic for this method or had imaginary modes came out at 0.3 to 4 times the measured value."}, "notes": ["La and Y are ordered here on sites with like surroundings, over which a real sample may mix them at random. The conductivity is the ordered model's. Scattering by disorder is left out, so the disordered alloy's may be several times lower, above all where it mixes unlike masses.", "An element's sites are numbered in the order in which the structure lists them.", "Wavevectors q are in the reciprocal axes of the conventional cell.", "The remaining notes are on the crystal's structure and ground state.", "The gap in r²SCAN is typically 20 to 30% too narrow, by our tests."], "caution": "Some of these results are doubtful; see the notes after them.", "values": {"conductivity_W_per_m_K": null}, "structure": {"cell": {"a": 7.177, "b": 12.445, "c": 6.925, "beta": 110.05}, "sites": [["Li", "2a", 0, 0, 0], ["Li", "4g", 0, 0.3275, 0], ["La", "2d", 0, 0.5, 0.5], ["Y", "4h", 0, 0.1663, 0.5], ["Se", "4i", 0.2386, 0, 0.7555], ["Se", "8j", 0.2434, 0.1729, 0.2469]], "relaxed_in": "r²SCAN", "starting_structure": "a calculated one from the Alexandria database"}, "ground_state": {"method": "r²SCAN", "program": "dft", "energy_above_hull_meV_per_atom": 16, "magnetic_order": "none"}, "notes_on_the_results": {"notes": ["The conductivity isn't settled, since at 600 K the calculated widths of its phonons are on average 58.8% of their frequencies, counting none as over 100%, and we trust this perturbation theory only up to 8%. Without four-phonon scattering, whose calculated rates are unsure once they are so high, the mean width would be 10.0%. The fitted force constants give no imaginary phonon.", "The solution itself came to 0.46 W/(m K), as a mean over directions. That and the figures below may be far off, and count as no values. In our tests, crystals that were too anharmonic mostly came out at 0.4 to 0.9 times their measured conductivities, but CuI at 4 times. The force constants were fitted to the forces in 118 randomly displaced supercells, with Born charges found by perturbation theory with r²SCAN.", "By direction, the solution came to 0.50 W/(m K) along a, 0.51 along b and 0.38 along c, and its principal values are 0.37, 0.50 and 0.51. The lowest lies 1° from the normal to a and b.", "The heat capacity is 1.69 MJ/(m³ K). In displacements as large as classical thermal motion's, the cubic forces are 28% of the harmonic ones. The strongest bonds set that figure, which says little of a loosely held atom. Over all the modes, most of which carry little heat, the phonons' widths are on average 58.8% of their frequencies, and would be 10.0% without four-phonon scattering. Four-phonon collisions make 43% of the scattering of those that carry the heat.", "Half of the heat is carried by phonons below 33 cm⁻¹, and nine tenths below 88, in a spectrum that reaches 308. Half is carried by free paths of over 4.0 nm, in modes that hold 0.49% of the heat capacity. Half is carried by phonons that are faster than 2.3 km/s, and half by those that live longer than 1.6 ps. These medians follow whichever modes still carry the heat, so more scattering can raise them.", "By frequency, in steps of 25 cm⁻¹ from zero, the shares of the heat are 33, 37, 15, 6, 1, 0, 1, 1 and 2%, with 4% above 225. By branch, counted from the lowest at each wavevector, the first 6 carry 12, 44, 22, 4, 4 and 2%, and the other 30 together 11%.", "These are the 8 modes with the largest shares of the heat on this mesh of 810 wavevectors, each with its number of equivalent wavevectors, its frequency, speed and lifetime, and their joint share: branch 2 at q = (0, 1/5, 0), ×2, 14 cm⁻¹, 2.6 km/s, 24 ps, 5.2%; branch 2 at q = (1/9, 0, −1/9), ×2, 16 cm⁻¹, 2.5 km/s, 18 ps, 3.8%; branch 2 at q = (1/9, 1/5, 0), ×4, 20 cm⁻¹, 2.6 km/s, 8.7 ps, 3.1%; branch 3 at q = (1/9, 0, 0), ×2, 24 cm⁻¹, 4.3 km/s, 5.1 ps, 2.9%; branch 2 at q = (0, 1/5, 1/9), ×4, 19 cm⁻¹, 2.4 km/s, 9.5 ps, 2.9%; branch 3 at q = (0, 1/5, 0), ×2, 23 cm⁻¹, 4.3 km/s, 4.2 ps, 2.5%; branch 3 at q = (0, 0, 1/9), ×2, 20 cm⁻¹, 3.5 km/s, 5.2 ps, 2.0%; branch 2 at q = (1/9, 1/5, 1/9), ×4, 25 cm⁻¹, 2.2 km/s, 8.2 ps, 1.8%. The modes nearest Γ also stand for the longer waves that the mesh misses, so their shares, and those of the lowest frequencies, depend on the mesh. The four-phonon rates are sampled at random, so the lifetime and share of a mode that is scattered mostly that way can be far off.", "It would be 54% higher without four-phonon scattering, the same with one isotope of each element, and the same by relaxation times, which treat every collision as resisting the flow. Tunnelling between modes gives 56% of it, or 0.26 W/(m K), which is left out of the shares of the heat above. Our own correction for the longest sound waves, which phono3py's mesh samples poorly, gives 6% of the conductivity. In grains of 100 nm, whose walls scatter every phonon, it is 0.44 W/(m K), or 96% as much. That includes 0.26 W/(m K) of tunnelling, which was calculated again with the walls' scattering added to the modes' widths. Of the heat in those grains, tunnelling aside, half is carried below 37 cm⁻¹ and nine tenths below 93, and the lowest three branches carry 76%. With tunnelling, the conductivity within such a grain is 0.48 W/(m K) along a, 0.48 along b and 0.37 along c. Tunnelling isn't calculated again for the mean values without four-phonon scattering and with one isotope of each element, but is held at 0.26 W/(m K).", "By the fitted force constants, the lowest optical mode at Γ is 56 cm⁻¹, with 48% of its kinetic energy on La, 37% on Se (24% on Se2 and 14% on Se1) and 13% on Y; and the lowest mode of the waves that double the cell, at q = (0, 0, 1/2), is 31 cm⁻¹, moving the atoms mostly along b, with 55% of its kinetic energy on Se (36% on Se2 and 19% on Se1), 24% on Y and 20% on La. Under 40 cm⁻¹ the fit can be off by tens of cm⁻¹, and can hide a weak instability. A mode can be low because its atoms are heavy, so these shares needn't show which atom is held most loosely.", "At 600 K its phonons are strongly damped. Heat then also shifts their frequencies, which is left out, and can change the value by a third or more.", "A separate calculation of its harmonic spectrum, by frozen waves, found no imaginary mode at its own wavevectors."]}, "run_times": {"this_property": ["Drawing of randomly displaced supercells: 1 s on 4 vCPUs (AMD EPYC).", "r²SCAN single point, 116 runs: from 6 s (36 atoms, 9 k-points) to 83 s (60 atoms, 6 k-points) on 16 vCPUs, summing to 45 min.", "r²SCAN single point, 6 runs (36 atoms): from 20 s (6 k-points) to 34 s (2×2×2 k-mesh) on 4 vCPUs (Intel Xeon), summing to 2.7 min.", "r²SCAN DFPT permittivity and Born charges with their ground state (12 atoms, 60 k-points, further k-points of its own for the field's response): 34 s on 16 vCPUs (Intel Xeon).", "phono3py and FourPhonon, phonon Boltzmann transport with three-phonon scattering and randomly sampled four-phonon processes, after a fit of force constants to given forces (12 atoms, 810 three-phonon q-points): 5.2 min on 16 vCPUs (Intel Xeon).", "Together these used 14 vCPU-hours."]}}